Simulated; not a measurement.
{"series": "on α-cristobalite SiO₂(101) with 4.9 single silanols per nm²: first SiL₄ binds at O–H and loses L as HL; and in this step H₂O replaces the grafted group's L with OH, releasing HL", "what_changes": "the ligand L", "about": "These values are gathered from the members' own records, and the series may have further members that aren't given here. A pair of members is compared in the methods that have both. The methods disagree on it if two put it in opposite orders, each by more than any stated margin, and it's otherwise too close to tell if one is within that margin. Signs are counted likewise. A percentage is null where the mean size is within the margin. Agreement between methods doesn't show that they're right.", "quantities": [{"quantity": "the barrier from the lowest earlier minimum on the surface to the saddle, in eV", "methods_and_checks": ["Plane-wave PAW DFT on slabs in the DFT code, with no zero-point terms. A learned potential proposed the structures, r²SCAN+rVV10 converged them, and any other method is a single point on those. This sort of step missed our check against measurements. Against 4 measured apparent activation energies, of silanes with silica's OH and of water with Al–CH₃, with zero-point terms added, r²SCAN+rVV10 was off by 0.27 eV on average (31% of their mean size), and too low in 2. On the same structures the error was 0.26 eV (30%) in HSE06-D3(BJ), 0.28 eV (33%) in rev-vdW-DF2, 0.48 eV (56%) in RPBE. Of 5 differences over 0.3 eV between those cases, r²SCAN+rVV10 had the right sign in 3, and was off by 0.45 eV (55%) on average. One reference was measured in supercritical CO₂, and one is our slope through two measured rates. No barrier of a metal precursor, or on a nitride, was checked. As a rough test of energies, one molecule's ligand exchanges in r²SCAN+rVV10 released this share of a whole cycle's measured heat, which includes the film's condensation: 72% for Al₂O₃. RPBE has no dispersion term, so can put a state that dispersion binds, as it does a large adsorbed molecule, far too high. The methods' agreement is therefore also counted without it. A value “on a cluster” is a hybrid's on the slab, corrected to the named method on a cluster that is cut from it, and so isn't independent of that hybrid's."], "members": [{"member": "Cl", "note": "Its own record lists a doubt.", "r²SCAN+rVV10": 0.68, "CCSD(T) on a cluster": 0.92, "HSE06-D3(BJ)": 0.8, "rev-vdW-DF2": 0.75, "RPBE": 1.15, "ωB97M-V": 0.81}, {"member": "OEt", "note": "Its own record lists a doubt.", "r²SCAN+rVV10": 1.24, "CCSD(T) on a cluster": 1.49, "HSE06-D3(BJ)": 1.42, "rev-vdW-DF2": 1.26, "RPBE": 1.65, "ωB97M-V": 1.43}], "agreement": {"margin": 0.03, "all methods but CCSD(T) on a cluster and RPBE": {"on_each_member's_sign": {"agree": 2, "disagree": 0}, "on_each_pair's_order": {"agree": 1, "disagree": 0}}, "all methods": {"on_each_member's_sign": {"agree": 2, "disagree": 0}, "on_each_pair's_order": {"agree": 1, "disagree": 0}}, "HSE06-D3(BJ) against r²SCAN+rVV10": {"on_each_member's_sign": {"agree": 2, "disagree": 0}, "on_each_pair's_order": {"agree": 1, "disagree": 0}, "mean_difference": 0.15, "mean_absolute_difference_as_percent_of_the_mean_size": 15.6, "mean_absolute_difference_in_changes_between_members_as_percent_of_their_mean_size": 10.7}, "rev-vdW-DF2 against r²SCAN+rVV10": {"on_each_member's_sign": {"agree": 2, "disagree": 0}, "on_each_pair's_order": {"agree": 1, "disagree": 0}, "mean_difference": 0.045, "mean_absolute_difference_as_percent_of_the_mean_size": 4.7, "mean_absolute_difference_in_changes_between_members_as_percent_of_their_mean_size": 8.9}, "ωB97M-V against r²SCAN+rVV10": {"on_each_member's_sign": {"agree": 2, "disagree": 0}, "on_each_pair's_order": {"agree": 1, "disagree": 0}, "mean_difference": 0.16, "mean_absolute_difference_as_percent_of_the_mean_size": 16.7, "mean_absolute_difference_in_changes_between_members_as_percent_of_their_mean_size": 10.7}, "CCSD(T) on a cluster against r²SCAN+rVV10": {"on_each_member's_sign": {"agree": 2, "disagree": 0}, "on_each_pair's_order": {"agree": 1, "disagree": 0}, "mean_difference": 0.245, "mean_absolute_difference_as_percent_of_the_mean_size": 25.5, "mean_absolute_difference_in_changes_between_members_as_percent_of_their_mean_size": 1.8}, "RPBE against r²SCAN+rVV10": {"on_each_member's_sign": {"agree": 2, "disagree": 0}, "on_each_pair's_order": {"agree": 1, "disagree": 0}, "mean_difference": 0.44, "mean_absolute_difference_as_percent_of_the_mean_size": 45.8, "mean_absolute_difference_in_changes_between_members_as_percent_of_their_mean_size": 10.7}}}, {"quantity": "the largest rise on the whole way from the reactants to the products, any desorption included, in eV", "methods_and_checks": ["Plane-wave PAW DFT on slabs in the DFT code, with no zero-point terms. A learned potential proposed the structures, r²SCAN+rVV10 converged them, and any other method is a single point on those. This sort of step missed our check against measurements. Against 4 measured apparent activation energies, of silanes with silica's OH and of water with Al–CH₃, with zero-point terms added, r²SCAN+rVV10 was off by 0.27 eV on average (31% of their mean size), and too low in 2. On the same structures the error was 0.26 eV (30%) in HSE06-D3(BJ), 0.28 eV (33%) in rev-vdW-DF2, 0.48 eV (56%) in RPBE. Of 5 differences over 0.3 eV between those cases, r²SCAN+rVV10 had the right sign in 3, and was off by 0.45 eV (55%) on average. One reference was measured in supercritical CO₂, and one is our slope through two measured rates. No barrier of a metal precursor, or on a nitride, was checked. As a rough test of energies, one molecule's ligand exchanges in r²SCAN+rVV10 released this share of a whole cycle's measured heat, which includes the film's condensation: 72% for Al₂O₃. RPBE has no dispersion term, so can put a state that dispersion binds, as it does a large adsorbed molecule, far too high. The methods' agreement is therefore also counted without it. A value “on a cluster” is a hybrid's on the slab, corrected to the named method on a cluster that is cut from it, and so isn't independent of that hybrid's."], "members": [{"member": "Cl", "note": "Its own record lists a doubt.", "r²SCAN+rVV10": 0.68, "CCSD(T) on a cluster": 0.92, "HSE06-D3(BJ)": 0.8, "rev-vdW-DF2": 0.75, "RPBE": 1.15, "ωB97M-V": 0.81}, {"member": "OEt", "note": "Its own record lists a doubt.", "r²SCAN+rVV10": 1.24, "CCSD(T) on a cluster": 1.49, "HSE06-D3(BJ)": 1.42, "rev-vdW-DF2": 1.26, "RPBE": 1.65, "ωB97M-V": 1.43}], "agreement": {"margin": 0.03, "all methods but CCSD(T) on a cluster and RPBE": {"on_each_member's_sign": {"agree": 2, "disagree": 0}, "on_each_pair's_order": {"agree": 1, "disagree": 0}}, "all methods": {"on_each_member's_sign": {"agree": 2, "disagree": 0}, "on_each_pair's_order": {"agree": 1, "disagree": 0}}, "HSE06-D3(BJ) against r²SCAN+rVV10": {"on_each_member's_sign": {"agree": 2, "disagree": 0}, "on_each_pair's_order": {"agree": 1, "disagree": 0}, "mean_difference": 0.15, "mean_absolute_difference_as_percent_of_the_mean_size": 15.6, "mean_absolute_difference_in_changes_between_members_as_percent_of_their_mean_size": 10.7}, "rev-vdW-DF2 against r²SCAN+rVV10": {"on_each_member's_sign": {"agree": 2, "disagree": 0}, "on_each_pair's_order": {"agree": 1, "disagree": 0}, "mean_difference": 0.045, "mean_absolute_difference_as_percent_of_the_mean_size": 4.7, "mean_absolute_difference_in_changes_between_members_as_percent_of_their_mean_size": 8.9}, "ωB97M-V against r²SCAN+rVV10": {"on_each_member's_sign": {"agree": 2, "disagree": 0}, "on_each_pair's_order": {"agree": 1, "disagree": 0}, "mean_difference": 0.16, "mean_absolute_difference_as_percent_of_the_mean_size": 16.7, "mean_absolute_difference_in_changes_between_members_as_percent_of_their_mean_size": 10.7}, "CCSD(T) on a cluster against r²SCAN+rVV10": {"on_each_member's_sign": {"agree": 2, "disagree": 0}, "on_each_pair's_order": {"agree": 1, "disagree": 0}, "mean_difference": 0.245, "mean_absolute_difference_as_percent_of_the_mean_size": 25.5, "mean_absolute_difference_in_changes_between_members_as_percent_of_their_mean_size": 1.8}, "RPBE against r²SCAN+rVV10": {"on_each_member's_sign": {"agree": 2, "disagree": 0}, "on_each_pair's_order": {"agree": 1, "disagree": 0}, "mean_difference": 0.44, "mean_absolute_difference_as_percent_of_the_mean_size": 45.8, "mean_absolute_difference_in_changes_between_members_as_percent_of_their_mean_size": 10.7}}}, {"quantity": "the saddle's energy from the gas, in eV", "methods_and_checks": ["Plane-wave PAW DFT on slabs in the DFT code, with no zero-point terms. A learned potential proposed the structures, r²SCAN+rVV10 converged them, and any other method is a single point on those. This sort of step missed our check against measurements. Against 4 measured apparent activation energies, of silanes with silica's OH and of water with Al–CH₃, with zero-point terms added, r²SCAN+rVV10 was off by 0.27 eV on average (31% of their mean size), and too low in 2. On the same structures the error was 0.26 eV (30%) in HSE06-D3(BJ), 0.28 eV (33%) in rev-vdW-DF2, 0.48 eV (56%) in RPBE. Of 5 differences over 0.3 eV between those cases, r²SCAN+rVV10 had the right sign in 3, and was off by 0.45 eV (55%) on average. One reference was measured in supercritical CO₂, and one is our slope through two measured rates. No barrier of a metal precursor, or on a nitride, was checked. As a rough test of energies, one molecule's ligand exchanges in r²SCAN+rVV10 released this share of a whole cycle's measured heat, which includes the film's condensation: 72% for Al₂O₃. RPBE has no dispersion term, so can put a state that dispersion binds, as it does a large adsorbed molecule, far too high. The methods' agreement is therefore also counted without it. A value “on a cluster” is a hybrid's on the slab, corrected to the named method on a cluster that is cut from it, and so isn't independent of that hybrid's."], "members": [{"member": "Cl", "note": "Its own record lists a doubt.", "r²SCAN+rVV10": -0.06, "CCSD(T) on a cluster": 0.24, "HSE06-D3(BJ)": 0.07, "rev-vdW-DF2": 0.06, "RPBE": 0.76, "ωB97M-V": 0.14}, {"member": "OEt", "note": "Its own record lists a doubt.", "r²SCAN+rVV10": 0.49, "CCSD(T) on a cluster": 0.82, "HSE06-D3(BJ)": 0.69, "rev-vdW-DF2": 0.56, "RPBE": 1.27, "ωB97M-V": 0.76}], "agreement": {"margin": 0.03, "all methods but CCSD(T) on a cluster and RPBE": {"on_each_member's_sign": {"agree": 1, "disagree": 1}, "on_each_pair's_order": {"agree": 1, "disagree": 0}}, "all methods": {"on_each_member's_sign": {"agree": 1, "disagree": 1}, "on_each_pair's_order": {"agree": 1, "disagree": 0}}, "HSE06-D3(BJ) against r²SCAN+rVV10": {"on_each_member's_sign": {"agree": 1, "disagree": 1}, "on_each_pair's_order": {"agree": 1, "disagree": 0}, "mean_difference": 0.165, "mean_absolute_difference_as_percent_of_the_mean_size": 60.0, "mean_absolute_difference_in_changes_between_members_as_percent_of_their_mean_size": 12.7}, "rev-vdW-DF2 against r²SCAN+rVV10": {"on_each_member's_sign": {"agree": 1, "disagree": 1}, "on_each_pair's_order": {"agree": 1, "disagree": 0}, "mean_difference": 0.095, "mean_absolute_difference_as_percent_of_the_mean_size": 34.5, "mean_absolute_difference_in_changes_between_members_as_percent_of_their_mean_size": 9.1}, "ωB97M-V against r²SCAN+rVV10": {"on_each_member's_sign": {"agree": 1, "disagree": 1}, "on_each_pair's_order": {"agree": 1, "disagree": 0}, "mean_difference": 0.235, "mean_absolute_difference_as_percent_of_the_mean_size": 85.5, "mean_absolute_difference_in_changes_between_members_as_percent_of_their_mean_size": 12.7}, "CCSD(T) on a cluster against r²SCAN+rVV10": {"on_each_member's_sign": {"agree": 1, "disagree": 1}, "on_each_pair's_order": {"agree": 1, "disagree": 0}, "mean_difference": 0.315, "mean_absolute_difference_as_percent_of_the_mean_size": 114.5, "mean_absolute_difference_in_changes_between_members_as_percent_of_their_mean_size": 5.5}, "RPBE against r²SCAN+rVV10": {"on_each_member's_sign": {"agree": 1, "disagree": 1}, "on_each_pair's_order": {"agree": 1, "disagree": 0}, "mean_difference": 0.8, "mean_absolute_difference_as_percent_of_the_mean_size": 290.9, "mean_absolute_difference_in_changes_between_members_as_percent_of_their_mean_size": 7.3}}}, {"quantity": "the adsorption energy, in eV", "methods_and_checks": ["Plane-wave PAW DFT on slabs in the DFT code, with no zero-point terms. A learned potential proposed the structures, r²SCAN+rVV10 converged them, and any other method is a single point on those. This sort of step missed our check against measurements. Against 4 measured apparent activation energies, of silanes with silica's OH and of water with Al–CH₃, with zero-point terms added, r²SCAN+rVV10 was off by 0.27 eV on average (31% of their mean size), and too low in 2. On the same structures the error was 0.26 eV (30%) in HSE06-D3(BJ), 0.28 eV (33%) in rev-vdW-DF2, 0.48 eV (56%) in RPBE. Of 5 differences over 0.3 eV between those cases, r²SCAN+rVV10 had the right sign in 3, and was off by 0.45 eV (55%) on average. One reference was measured in supercritical CO₂, and one is our slope through two measured rates. No barrier of a metal precursor, or on a nitride, was checked. As a rough test of energies, one molecule's ligand exchanges in r²SCAN+rVV10 released this share of a whole cycle's measured heat, which includes the film's condensation: 72% for Al₂O₃. RPBE has no dispersion term, so can put a state that dispersion binds, as it does a large adsorbed molecule, far too high. The methods' agreement is therefore also counted without it. A value “on a cluster” is a hybrid's on the slab, corrected to the named method on a cluster that is cut from it, and so isn't independent of that hybrid's."], "members": [{"member": "Cl", "note": "Its own record lists a doubt.", "r²SCAN+rVV10": -0.74, "CCSD(T) on a cluster": -0.68, "HSE06-D3(BJ)": -0.73, "rev-vdW-DF2": -0.69, "RPBE": -0.39, "ωB97M-V": -0.67}, {"member": "OEt", "note": "Its own record lists a doubt.", "r²SCAN+rVV10": -0.75, "CCSD(T) on a cluster": -0.67, "HSE06-D3(BJ)": -0.74, "rev-vdW-DF2": -0.7, "RPBE": -0.38, "ωB97M-V": -0.68}], "agreement": {"margin": 0.03, "all methods but CCSD(T) on a cluster and RPBE": {"on_each_member's_sign": {"agree": 2, "disagree": 0}, "on_each_pair's_order": {"agree": 0, "disagree": 0, "too_close_to_tell": 1}}, "all methods": {"on_each_member's_sign": {"agree": 2, "disagree": 0}, "on_each_pair's_order": {"agree": 0, "disagree": 0, "too_close_to_tell": 1}}, "HSE06-D3(BJ) against r²SCAN+rVV10": {"on_each_member's_sign": {"agree": 2, "disagree": 0}, "on_each_pair's_order": {"agree": 0, "disagree": 0, "too_close_to_tell": 1}, "mean_difference": 0.01, "mean_absolute_difference_as_percent_of_the_mean_size": 1.3, "mean_absolute_difference_in_changes_between_members_as_percent_of_their_mean_size": null}, "rev-vdW-DF2 against r²SCAN+rVV10": {"on_each_member's_sign": {"agree": 2, "disagree": 0}, "on_each_pair's_order": {"agree": 0, "disagree": 0, "too_close_to_tell": 1}, "mean_difference": 0.05, "mean_absolute_difference_as_percent_of_the_mean_size": 6.7, "mean_absolute_difference_in_changes_between_members_as_percent_of_their_mean_size": null}, "ωB97M-V against r²SCAN+rVV10": {"on_each_member's_sign": {"agree": 2, "disagree": 0}, "on_each_pair's_order": {"agree": 0, "disagree": 0, "too_close_to_tell": 1}, "mean_difference": 0.07, "mean_absolute_difference_as_percent_of_the_mean_size": 9.4, "mean_absolute_difference_in_changes_between_members_as_percent_of_their_mean_size": null}, "CCSD(T) on a cluster against r²SCAN+rVV10": {"on_each_member's_sign": {"agree": 2, "disagree": 0}, "on_each_pair's_order": {"agree": 0, "disagree": 0, "too_close_to_tell": 1}, "mean_difference": 0.07, "mean_absolute_difference_as_percent_of_the_mean_size": 9.4, "mean_absolute_difference_in_changes_between_members_as_percent_of_their_mean_size": null}, "RPBE against r²SCAN+rVV10": {"on_each_member's_sign": {"agree": 2, "disagree": 0}, "on_each_pair's_order": {"agree": 0, "disagree": 0, "too_close_to_tell": 1}, "mean_difference": 0.36, "mean_absolute_difference_as_percent_of_the_mean_size": 48.3, "mean_absolute_difference_in_changes_between_members_as_percent_of_their_mean_size": null}}}, {"quantity": "the reaction energy, in eV", "methods_and_checks": ["Plane-wave PAW DFT on slabs in the DFT code, with no zero-point terms. A learned potential proposed the structures, r²SCAN+rVV10 converged them, and any other method is a single point on those. This sort of step missed our check against measurements. Against 4 measured apparent activation energies, of silanes with silica's OH and of water with Al–CH₃, with zero-point terms added, r²SCAN+rVV10 was off by 0.27 eV on average (31% of their mean size), and too low in 2. On the same structures the error was 0.26 eV (30%) in HSE06-D3(BJ), 0.28 eV (33%) in rev-vdW-DF2, 0.48 eV (56%) in RPBE. Of 5 differences over 0.3 eV between those cases, r²SCAN+rVV10 had the right sign in 3, and was off by 0.45 eV (55%) on average. One reference was measured in supercritical CO₂, and one is our slope through two measured rates. No barrier of a metal precursor, or on a nitride, was checked. As a rough test of energies, one molecule's ligand exchanges in r²SCAN+rVV10 released this share of a whole cycle's measured heat, which includes the film's condensation: 72% for Al₂O₃. RPBE has no dispersion term, so can put a state that dispersion binds, as it does a large adsorbed molecule, far too high. The methods' agreement is therefore also counted without it. A value “on a cluster” is a hybrid's on the slab, corrected to the named method on a cluster that is cut from it, and so isn't independent of that hybrid's."], "members": [{"member": "Cl", "note": "Its own record lists a doubt.", "r²SCAN+rVV10": -0.49, "HSE06-D3(BJ)": -0.39, "rev-vdW-DF2": -0.42, "RPBE": -0.33, "ωB97M-V": -0.46}, {"member": "OEt", "note": "Its own record lists a doubt.", "r²SCAN+rVV10": 0.11, "HSE06-D3(BJ)": 0.12, "rev-vdW-DF2": 0.13, "RPBE": -0.16, "ωB97M-V": 0.15}], "agreement": {"margin": 0.03, "all methods but RPBE": {"on_each_member's_sign": {"agree": 2, "disagree": 0}, "on_each_pair's_order": {"agree": 1, "disagree": 0}}, "all methods": {"on_each_member's_sign": {"agree": 1, "disagree": 1}, "on_each_pair's_order": {"agree": 1, "disagree": 0}}, "HSE06-D3(BJ) against r²SCAN+rVV10": {"on_each_member's_sign": {"agree": 2, "disagree": 0}, "on_each_pair's_order": {"agree": 1, "disagree": 0}, "mean_difference": 0.055, "mean_absolute_difference_as_percent_of_the_mean_size": 18.3, "mean_absolute_difference_in_changes_between_members_as_percent_of_their_mean_size": 15.0}, "rev-vdW-DF2 against r²SCAN+rVV10": {"on_each_member's_sign": {"agree": 2, "disagree": 0}, "on_each_pair's_order": {"agree": 1, "disagree": 0}, "mean_difference": 0.045, "mean_absolute_difference_as_percent_of_the_mean_size": 15.0, "mean_absolute_difference_in_changes_between_members_as_percent_of_their_mean_size": 8.3}, "ωB97M-V against r²SCAN+rVV10": {"on_each_member's_sign": {"agree": 2, "disagree": 0}, "on_each_pair's_order": {"agree": 1, "disagree": 0}, "mean_difference": 0.035, "mean_absolute_difference_as_percent_of_the_mean_size": 11.7, "mean_absolute_difference_in_changes_between_members_as_percent_of_their_mean_size": 1.7}, "RPBE against r²SCAN+rVV10": {"on_each_member's_sign": {"agree": 1, "disagree": 1}, "on_each_pair's_order": {"agree": 1, "disagree": 0}, "mean_difference": -0.055, "mean_absolute_difference_as_percent_of_the_mean_size": 71.7, "mean_absolute_difference_in_changes_between_members_as_percent_of_their_mean_size": 71.7}}}]}